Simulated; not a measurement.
{"formula": "PbI2", "space_group": "R-3m", "property": "one free layer's structure and bands, and the energy to peel it off the crystal", "method": {"name": "r²SCAN+rVV10, with HSE06 for the gap that is marked so", "program": "dft", "known_error": "In our tests its exfoliation energies lay within the wide scatter of measurements for three crystals and 35% under the one measurement for a fourth, the gaps of 11 monolayers were on average a fifth narrower than tunnelling spectra give on a substrate (which itself narrows them), and the ionisation energies of three dichalcogenides were within 0.15 eV of the usual values on a substrate, so that with the narrow gaps their affinities came out 0.4 to 0.6 eV too large, while wide-gap BN's ionisation energy was 1.5 eV too small. Those tests were all without HSE06."}, "notes": ["The layer's other figures leave out spin–orbit coupling.", "The shortest contact between the crystal's layers is I–I.", "The layer was relaxed with about 14 Å of vacuum between its images, keeping its symmetry, and wasn't tested for distortions or unstable vibrations. Its cell is converged to about 0.3% by its stress, with any steps made between relaxations in fixed cells.", "The space group and the ground state are the bulk crystal's, as are the sizes of the errors in the later notes, though their warnings about the method hold for the layer too.", "The remaining notes are on the crystal's structure and ground state.", "Without spin–orbit coupling, the gap in r²SCAN+rVV10 of a halide of Tl or Pb is typically about 10% too narrow.", "With spin–orbit coupling a gap in r²SCAN+rVV10 is usually too narrow, so it needn't be nearer the real one than the gap without."], "caution": "Some of these results are doubtful; see the notes after them.", "values": {"exfoliation_energy_meV_per_Å2": 11.3, "exfoliation_energy_meV_per_atom": 68, "layer_band_gap_eV": 2.95, "layer_gap_is_direct": false, "layer_least_direct_gap_eV": 3.3, "layer_valence_top_at": "a point 0.3 of the way from Γ to K", "layer_conduction_bottom_at": "Γ", "layer_band_gap_hse06_eV": 3.3, "layer_band_gap_with_spin_orbit_eV": 2.12, "layer_ionisation_energy_eV": 6.62, "layer_electron_affinity_eV": 3.67, "layer_magnetic_order": "none", "layer_thickness_between_outermost_nuclei_Å": 3.77, "layer_strain_when_freed_percent": 0.0, "layer_spacing_in_the_crystal_Å": 7.07, "shortest_contact_between_layers_Å": 4.23}, "structure": {"free_layer": {"layer_group_in_its_standard_setting": "p-3m1", "cell": {"a": 4.56, "b": 4.56, "gamma": 120.0}, "columns": ["element", "x", "y", "height_Å"], "atoms": [["Pb", 0.0, 0.0, 0.0], ["I", 0.3333, 0.6667, -1.887], ["I", 0.6667, 0.3333, 1.887]], "relaxed_in": "r²SCAN+rVV10"}, "bulk_crystal": {"cell": {"a": 4.56, "c": 42.418}, "sites": [["Pb", "3a", 0, 0, 0], ["Pb", "3b", 0, 0, 0.5], ["I", "6c", 0, 0, 0.1223], ["I", "6c", 0, 0, 0.289]], "relaxed_in": "r²SCAN+rVV10", "starting_structure": "a measured one from the Crystallography Open Database"}}, "ground_state": {"method": "r²SCAN+rVV10", "program": "dft", "energy_above_hull_meV_per_atom": 0, "magnetic_order": "none"}, "notes_on_the_results": {"notes": ["Where the edges lie is less sure than the gap, since other valleys may come close.", "In HSE06, by the DFT code, at the same positions and without spin–orbit coupling, the layer's gap is 3.30 eV, indirect by 0.35 eV. The crystal's gap in HSE06 is 2.94 eV.", "In the DFT code's r²SCAN+rVV10, the layer's gap is 2.12 eV with spin–orbit coupling and 2.95 eV without."]}, "run_times": {"this_property": ["r²SCAN+rVV10 single point, 6 runs: from 6 s (3 atoms, 25 k-points, cell with vacuum) to 11 s (6 atoms, 50 k-points) on 4 vCPUs (AMD EPYC), summing to 47 s.", "r²SCAN+rVV10 relaxation in a fixed cell, 4 runs (3 atoms, 25 k-points, cell with vacuum): from 8 s (3 steps) to 11 s (4 steps) on 4 vCPUs (AMD EPYC), summing to 39 s.", "r²SCAN+rVV10 single point with band energies, 10 runs (3 atoms, 25 k-points, cell with vacuum): from 7 s (bands at 12 k-points) to 13 s (bands at 50 k-points) on 4 vCPUs (AMD EPYC), summing to 94 s.", "HSE06 single point with band energies, 2 runs: 13 s (3 atoms, 36 k-points, bands at 3 k-points, cell with vacuum) and 15 s (6 atoms, 49 k-points, bands at 2 k-points) on 16 vCPUs (AMD EPYC).", "r²SCAN+rVV10+SOC single point with band energies (3 atoms, 36 k-points, bands at 10 k-points, cell with vacuum): 12 s on 4 vCPUs (AMD EPYC).", "r²SCAN+rVV10+SOC single point with band energies (3 atoms, 36 k-points, with a search for the band edges over many further k-points, cell with vacuum): 6 s on 16 vCPUs (AMD EPYC).", "Together these used 22 vCPU-minutes."]}}